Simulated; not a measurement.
{"formula": "ZrNbB4", "space_group": "Immm", "property": "Bader charges", "method": {"name": "r²SCAN, with Bader's analysis of the density", "program": "our DFT code", "known_error": "In our tests on over 100 crystals, our DFT code's and VASP's mean charges of an element differed by 0.01 e in the median, and by about 0.3 e at most, in perchlorates, where our DFT code's match a calculation with all the electrons."}, "notes": ["A Bader charge is not an oxidation state: in a salt it's usually smaller, and in an alloy it also counts how the atoms share the space.", "Our own script averages the atoms' charges, and gives any maximum of the density on a bond between two like atoms of a non-metal or metalloid to those atoms.", "Electrons between the atoms, as in an electride, count as an atom's unless the density has a maximum there."], "caution": "The crystal's structure or ground state is in some doubt; see the notes after the results.", "structure": {"cell": {"a": 3.137, "b": 5.42, "c": 6.866}, "sites": [["Zr", "2a", 0, 0, 0], ["Nb", "2c", 0.5, 0.5, 0], ["B", "8l", 0, 0.3338, 0.2492]], "relaxed_in": "r²SCAN", "starting_structure": "a calculated one from the Open Quantum Materials Database"}, "values": {"mean_charges_e": {"Zr": 1.67, "Nb": 1.36, "B": -0.76}, "mean_basin_volumes_Å3": {"Zr": 11.2, "Nb": 12.1, "B": 8.8}}, "ground_state": {"method": "r²SCAN", "program": "our DFT code", "energy_above_hull_meV_per_atom": 6, "magnetic_order": "none"}, "notes_on_the_results": {"notes": ["The remaining notes are on the crystal's structure and ground state.", "The crystal lies 6 meV per atom above another structure of this formula, one from the Materials Project in space group P6/mmm."]}, "run_times": {"this_property": ["Our DFT code, r²SCAN single point with Bader charges (6 atoms, 1,536 k-points): 28 s on 4 vCPUs (Intel Xeon)."]}}